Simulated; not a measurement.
{"material": "amorphous Zn₄₀In₂₈Hf₁₈Ge₁₄ oxide", "family": "amorphous oxide semiconductors", "design": {"base": "Zn", "second": "Ge", "second_percent": 14, "third": "Hf", "third_percent": 18, "fourth": "In", "fourth_percent": 28}, "nominal_atomic_percent": {"Ge": 5.69, "Hf": 7.32, "In": 11.38, "O": 59.35, "Zn": 16.26}, "method": "One cell of this glass, which learned potentials quenched from the melt and DFT then relaxed. One cell's values scatter about the glass's. Springs kept the hot anions from pairing. So fast a quench leaves more disorder than a real glass has, and the composition may really crystallise or unmix. VASP then calculated the cells in r²SCAN+rVV10 at one k-point, without spin. A learned potential proposes how the ions follow a strain or a field, and directions in which it slides are pinned. That can leave one cell's modulus a fifth too high. The moduli are Voigt's averages, an upper bound. Neighbours are counted within 1.32 times the cation's usual distance to its three nearest anions, and their means are over the cations. The mean bond length averages each kind of bond's median. The formation energy is from the elements' crystals and molecules, with no correction. The electrons' responses are plain r²SCAN's. The spectrum is of independent electrons on a finer mesh, with the empty bands raised by HSE06's shift. Tauc's line is fitted where α is 30,000 to 200,000 per cm, and no gap is given where it ends well below the cells' lowest transitions. The index is at 633 nm, from ε∞ in a finite field, with that spectrum's dispersion.", "check_against_measurements": {"summary": "Against measurements on dense films and bulk glasses of oxides and oxynitrides, this method's mean error, and its root-mean-square error in a change, were: density 1% low and 5% (45 cases); Young's modulus 18% low and 21% (29 cases); index 1% high and 3% (34 cases); dielectric constant κ 3% low and 37% (76 cases); Tauc gap 13% low and 23% (31 cases, and 1 with no value). Over amorphous materials of all sorts, they were 1% high and 2% for 50 bond lengths, and 1% high and 13% for 53 coordination numbers. No formation energy or thermal conductivity was compared.", "properties": {"density": {"bar": "met", "least_change_taken_as_resolved": "12%"}, "Young's modulus": {"bar": "missed, with an error in a change of 21% (23% among films), against a bar of 11% and 64% for predicting no change", "least_change_taken_as_resolved": "26%"}, "refractive index": {"bar": "missed, with an error in a change of 4.1% among films, against a bar of 3.5% and 19% for predicting no change", "least_change_taken_as_resolved": "7%"}, "dielectric constant κ": {"bar": "missed, with an error in a change of 37% (45% among films), against a bar of 15% and 90% for predicting no change", "least_change_taken_as_resolved": "57%"}, "mean bond length": {"bar": "missed, with an error in a change of 2.7% among films, against a bar of 2% and 22% for predicting no change", "least_change_taken_as_resolved": "4%"}, "mean coordination number": {"bar": "missed, with an error in a change of 13% (15% among films), against a bar of 10% and 69% for predicting no change", "least_change_taken_as_resolved": "17%"}}}, "atoms_in_the_cell": {"Ge": 6, "Hf": 7, "In": 10, "O": 57, "Zn": 16}, "density_g_per_cm3": 6.48, "youngs_modulus_gpa": 106.141, "mean_coordination": 4.897, "mean_bond_length_angstrom": 2.037, "formation_energy_ev_per_atom": -2.128, "bulk_modulus_gpa": 95.457, "shear_modulus_gpa": 40.368, "failures": [], "structure_from_the_learned_potential": {"cubic_cell_side_angstrom": 10.738, "positions_angstrom": {"Ge": [[6.235, 6.061, 6.421], [2.42, 10.081, 8.297], [3.858, 1.112, 1.078], [1.53, 5.216, 10.161], [3.811, 6.026, 4.593], [4.912, 7.97, 0.668]], "Hf": [[0.592, 9.999, 5.317], [1.264, 5.612, 6.927], [9.506, 3.575, 9.433], [6.463, 3.361, 8.471], [5.627, 3.264, 3.285], [6.674, 9.205, 5.624], [6.967, 5.102, 0.275]], "In": [[9.35, 9.077, 2.96], [5.639, 10.693, 8.939], [2.82, 1.354, 4.49], [9.756, 4.036, 2.387], [8.992, 6.451, 8.126], [8.069, 1.335, 0.784], [2.51, 4.092, 2.176], [7.823, 8.881, 10.682], [8.731, 0.651, 7.965], [3.676, 8.98, 3.135]], "O": [[7.806, 0.146, 9.805], [7.848, 7.018, 0.96], [4.542, 10.702, 2.247], [2.94, 5.154, 0.466], [0.557, 5.523, 5.0], [8.315, 2.722, 7.775], [7.795, 5.083, 9.046], [2.902, 7.053, 3.507], [10.413, 4.858, 8.155], [5.789, 9.186, 10.492], [2.473, 5.53, 8.665], [1.235, 9.356, 9.38], [7.141, 0.263, 4.689], [2.122, 10.214, 3.842], [5.403, 6.528, 10.548], [9.539, 3.056, 4.301], [8.745, 5.689, 3.527], [6.69, 3.343, 4.986], [10.676, 8.174, 1.63], [3.232, 8.428, 0.954], [0.773, 3.637, 10.287], [9.112, 4.754, 0.519], [10.409, 1.73, 8.928], [10.592, 7.214, 6.975], [7.652, 2.958, 10.304], [1.585, 3.682, 6.584], [5.527, 4.811, 7.356], [9.914, 2.073, 1.428], [6.025, 7.692, 6.979], [4.097, 2.664, 1.915], [5.593, 6.194, 4.745], [0.024, 8.245, 4.366], [8.012, 5.884, 6.266], [6.398, 4.783, 2.187], [5.501, 7.951, 2.347], [4.716, 1.148, 10.357], [7.014, 10.257, 7.289], [4.049, 9.446, 8.261], [2.069, 0.931, 0.992], [4.729, 1.768, 4.504], [4.777, 9.204, 5.024], [10.119, 0.164, 3.728], [3.789, 4.444, 3.857], [5.46, 4.046, 10.049], [1.18, 1.179, 5.731], [0.542, 6.642, 10.245], [7.898, 8.233, 4.33], [1.999, 9.353, 6.708], [1.531, 2.614, 3.345], [9.001, 8.223, 9.144], [9.974, 10.182, 6.826], [7.021, 1.93, 2.52], [5.586, 1.754, 7.717], [2.341, 1.056, 8.562], [3.157, 6.474, 6.176], [0.724, 5.224, 2.175], [7.937, 10.085, 1.753]], "Zn": [[7.056, 6.715, 2.944], [0.621, 3.469, 4.915], [8.583, 1.415, 4.019], [1.11, 2.072, 7.455], [0.591, 1.114, 2.411], [4.19, 5.35, 9.549], [8.261, 4.375, 4.961], [0.929, 6.756, 3.369], [6.346, 0.038, 2.863], [6.082, 1.631, 5.878], [3.889, 8.335, 6.595], [9.826, 6.59, 0.847], [1.41, 8.294, 0.295], [9.574, 6.806, 5.065], [10.569, 8.812, 8.146], [1.214, 1.622, 10.164]]}}, "structure_relaxed_by_dft": {"cubic_cell_side_angstrom": 10.708, "positions_angstrom": {"Ge": [[6.196, 6.011, 6.429], [2.448, 10.066, 8.259], [3.878, 1.112, 1.071], [1.544, 5.239, 10.154], [3.798, 5.983, 4.596], [4.919, 7.95, 0.633]], "Hf": [[0.609, 9.954, 5.256], [1.245, 5.582, 6.926], [9.494, 3.553, 9.442], [6.441, 3.324, 8.484], [5.603, 3.289, 3.328], [6.661, 9.168, 5.629], [6.93, 5.101, 0.278]], "In": [[9.273, 9.073, 2.938], [5.695, 10.591, 8.95], [2.825, 1.33, 4.36], [9.711, 4.026, 2.394], [8.945, 6.428, 8.1], [7.986, 1.333, 0.812], [2.488, 4.091, 2.14], [7.984, 8.872, 0.021], [8.734, 0.64, 7.936], [3.674, 8.92, 3.111]], "O": [[7.882, 0.139, 9.803], [7.805, 6.973, 0.976], [4.494, 10.683, 2.288], [2.965, 5.164, 0.473], [0.507, 5.423, 5.013], [8.308, 2.712, 7.772], [7.766, 5.041, 9.023], [2.902, 6.998, 3.488], [10.392, 4.873, 8.19], [5.895, 9.133, 10.488], [2.458, 5.554, 8.638], [1.211, 9.388, 9.311], [7.122, 0.264, 4.73], [2.106, 10.161, 3.773], [5.382, 6.5, 10.469], [9.505, 3.027, 4.299], [8.705, 5.657, 3.528], [6.632, 3.381, 5.051], [10.242, 8.522, 1.187], [3.218, 8.435, 0.908], [0.798, 3.643, 10.289], [9.088, 4.743, 0.518], [10.423, 1.735, 8.877], [10.55, 7.196, 6.895], [7.622, 2.951, 10.291], [1.595, 3.664, 6.593], [5.448, 4.803, 7.403], [9.866, 2.094, 1.374], [5.985, 7.653, 6.971], [4.09, 2.654, 1.941], [5.576, 6.14, 4.739], [0.057, 8.197, 4.213], [7.97, 5.841, 6.269], [6.362, 4.777, 2.193], [5.452, 7.879, 2.335], [4.852, 1.13, 10.385], [7.035, 10.179, 7.301], [4.059, 9.379, 8.286], [2.09, 0.919, 0.956], [4.724, 1.757, 4.512], [4.769, 9.161, 5.007], [10.096, 0.159, 3.698], [3.732, 4.396, 3.872], [5.428, 4.012, 10.05], [1.182, 1.185, 5.646], [0.567, 6.674, 10.266], [7.911, 8.191, 4.37], [2.034, 9.356, 6.653], [1.504, 2.612, 3.275], [8.914, 8.23, 9.014], [9.961, 10.162, 6.748], [7.008, 1.973, 2.578], [5.599, 1.694, 7.737], [2.418, 1.077, 8.528], [3.12, 6.45, 6.166], [0.679, 5.274, 2.138], [7.812, 10.111, 1.827]], "Zn": [[7.014, 6.665, 2.931], [0.626, 3.354, 4.93], [8.56, 1.388, 4.013], [1.139, 2.029, 7.413], [0.555, 1.1, 2.337], [4.205, 5.326, 9.421], [8.263, 4.338, 4.997], [0.971, 6.607, 3.504], [6.273, 0.095, 2.93], [6.054, 1.624, 5.895], [3.901, 8.291, 6.602], [9.813, 6.581, 0.869], [1.354, 8.383, 0.286], [9.502, 6.815, 5.041], [10.532, 8.787, 8.094], [1.247, 1.63, 10.108]]}}, "run_times": ["melt and quench on the learned potential PET-MAD-S 1.6 (with VASP's single points, to correct its pressure), 6 runs (96 to 103 atoms): 2,587 to 4,317 s each on 16 vCPUs (AMD EPYC).", "r²SCAN+rVV10 relaxation in VASP, 6 runs (96 to 103 atoms): 2,236 to 7,060 s each on 16 vCPUs (AMD EPYC, Intel Xeon).", "r²SCAN response to a field in VASP, 4 runs (96 to 103 atoms): 1,160 to 2,224 s each on 16 vCPUs (AMD EPYC, Intel Xeon).", "r²SCAN+rVV10 force constants in VASP, 4 runs (96 to 103 atoms): 1,533 to 3,074 s each on 16 vCPUs (AMD EPYC, Intel Xeon).", "r²SCAN+rVV10 elastic constants in VASP, 6 runs (96 to 103 atoms): 2,515 to 10,385 s each on 16 vCPUs (AMD EPYC).", "HSE06 levels in VASP, 4 runs (96 to 103 atoms): 276 to 534 s each on 16 vCPUs (AMD EPYC, Intel Xeon).", "r²SCAN optical spectrum in VASP, 4 runs (96 to 103 atoms): 1,108 to 2,707 s each on 16 vCPUs (AMD EPYC)."]}